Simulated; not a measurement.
{"formula": "Y2RuCu", "space_group": "P4/mmm", "property": "optical response and colour of a metal", "method": {"name": "r²SCAN", "program": "our DFT code", "known_error": "In our tests on 21 metals, its reflectance near 633 nm missed the measured one by 4 percentage points in the median, but by 19 to 28 in copper, TiN and AuAl₂, and in an earlier test by 38 in VN."}, "notes": ["The spectrum is that of independent particles, without local fields or spin–orbit coupling. The free electrons' damping isn't calculated, but taken as 0.1 eV. The transitions between bands are smeared by 0.1 eV, and their lifetimes, which would smooth peaks and dips, are left out.", "A reflectance is a flat surface's at normal incidence, and the colour is that of its mirror reflection in daylight. They and ε are means over polarisations. The film is free-standing and has that mean ε, and the sunlight is AM1.5G. The sphere is far smaller than the wavelength, and a value for a range is a mean over photon energy. The dip is the lowest clear local minimum from 390 to 750 nm, and its place is only rough.", "r²SCAN puts the filled d bands of Cu too high, so any transitions from them begin too low, in a true metal by some tenths of an eV.", "The lowest plasmon is taken as the first energy at which ε₁ rises through zero with an ε₂ under 2, or under 5 if that zero is sharp. The strongest peak of energy loss can lie far higher. Over 8 eV ε₁ often grazes zero, so the plasmon can be many eV wide, and another zero could have counted. Its energy hasn't been tested against measurement."], "values": {"unscreened_plasma_energy_of_free_electrons_eV": 5.04, "least_unscreened_plasma_energy_over_polarisations_eV": 4.68, "polarisation_of_plasmon_and_onset": "along c", "lowest_plasmon_eV": 11.82, "interband_onset_eV": null, "reflectance_percent": {"450 nm": 49, "550 nm": 57, "633 nm": 56, "650 nm": 56}, "permittivity_at_633_nm": {"ε1": -2.0, "ε2": 17}, "dip_in_reflectance": {"wavelength_nm": 390, "reflectance_percent": 34}, "interband_ε2": {"0.5 eV": 7.3, "0.75 eV": 17, "1 eV": 30, "1.25 eV": 31, "1.5 eV": 24, "2 eV": 17, "3 eV": 7.0, "5 eV": 9.6}, "plasmonic_quality_−ε1/ε2_at_633_nm": 0.12, "colour_CIELAB": {"L*": 80, "a*": -4, "b*": 8, "C*": 9}, "sunlight_absorbed_by_an_opaque_piece_percent": 42, "daylight_through_a_10_nm_film_percent": 26, "width_of_hyperbolic_range_eV": 0.0, "absorption_of_a_small_sphere_in_water_um2_per_um3": {"400 to 700 nm": 22, "700 to 1350 nm": 5.4}, "mean_interband_ε2_from_800_to_2500_nm": 23}, "structure": {"cell": {"a": 3.416, "c": 6.95}, "sites": [["Y", "2g", 0, 0, 0.2394], ["Ru", "1c", 0.5, 0.5, 0], ["Cu", "1d", 0.5, 0.5, 0.5]], "relaxed_in": "r²SCAN", "starting_structure": "a calculated one from the Open Quantum Materials Database"}, "ground_state": {"method": "r²SCAN", "program": "our DFT code", "energy_above_hull_meV_per_atom": 0, "magnetic_order": "none"}, "notes_on_the_results": {"notes": ["The free electrons' plasma energy is 5.04 eV (4.7 across c and 5.7 along c). The plasmon is given for light polarised along c, where the crystal conducts best. That polarisation's ε₁ first rises through zero at 2.88 eV, but with an ε₂ of 5.8 that is too damped to count as a plasmon. The lowest zero that is sharp, or has little loss, is the plasmon at 11.82 eV.", "Up to 8 eV, the mean ε₂ of the transitions between bands has local peaks of 32 at 1.2 eV and 12 at 4.1 eV. For light polarised along c, the ε₂ of the transitions between bands is already over 1 at 0.3 eV, the lowest energy that is looked at, so no onset is given. A clear window, in which it stays under 1 just above the plasmon, is looked for only where the plasmon lies under 5 eV.", "At 633 nm, by axis, ε is 1.8 + 19i across c and −9.6 + 14i along c. Depending on the polarisation, it reflects 51% across c and 65% along c, a contrast of 14 points.", "Between 0.5 and 5 eV, a small sphere of it in water absorbs with its most prominent peak at 2.90 eV, where its cross-section for each volume is 37 μm² per μm³ and ε is 0.31 + 5.7i for the polarisation that absorbs most. By 5 eV that cross-section has risen further, to 51. The sphere's plasmon needs ε₁ near −3.5 and a small ε₂.", "From 0.78 eV to 1.21 eV, ε₁ is negative for one polarisation and positive for another, and that is the widest of several such stretches. But to count as hyperbolic it has to be larger in size than ε₂ in both, and no such range is 0.05 eV wide. Within that stretch it comes nearest at 0.92 eV, where ε is 8.9 + 29i across c and −12 + 32i along c.", "The remaining notes are on the crystal's structure and ground state.", "An estimate puts this formula's other structure higher. It rests on a stored DFT result in VASP's r²SCAN, shifted by a fit to the scale of our DFT code's r²SCAN. Only the shift depends on a structure that a learned potential relaxed."]}, "run_times": {"this_property": ["Our DFT code, r²SCAN single point with independent-particle optics (4 atoms, 810 k-points, 39 empty bands, k·p interpolation between the k-points): 7.0 min on 4 vCPUs (AMD EPYC)."]}}